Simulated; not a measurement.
{"formula": "Tl4InI5", "space_group": "I4/m", "property": "effective masses", "method": {"name": "r²SCAN+rVV10 without spin–orbit coupling or phonons, as the bare bands' conductivity masses, averaged over each edge's carriers at 300 K", "program": "The DFT code and BoltzTraP2 26.3.1", "known_error": "Without spin–orbit coupling, masses in compounds of Tl, Pb, Bi, Po or At can be far off, and in our tests on two lead chalcogenides were about four times the measured ones or more."}, "notes": ["A carrier's mass is the harmonic mean over directions.", "The distance to the next band is the least at one k-point, among the states within 0.1 eV of the edge.", "Spin–orbit coupling on its heavy atoms can change the masses markedly.", "Coordinates of k are in the reciprocal axes of the conventional cell.", "The remaining notes are on the crystal's structure and ground state.", "Without spin–orbit coupling, the gap in r²SCAN+rVV10 of a halide of Tl or Pb is typically about 10% too narrow.", "With spin–orbit coupling a gap in r²SCAN+rVV10 is usually too narrow, so it needn't be nearer the real one than the gap without."], "values": {"electron_mass_mₑ": 0.31, "electron_density_of_states_mass_mₑ": 0.76, "effective_density_of_conduction_states_at_300_K_per_cm3": 1.6e+19, "conduction_bottom_at": "zone-boundary point k = (0.5, 0, 0.5)", "distance_to_the_next_conduction_band_eV": 0.56, "hole_mass_mₑ": 0.54, "hole_masses_by_direction_mₑ": {"in the ab plane": 0.84, "along c": 0.31}, "hole_density_of_states_mass_mₑ": 1.3, "effective_density_of_valence_states_at_300_K_per_cm3": 3.9e+19, "valence_top_at": "zone-boundary point k = (0.5, 0, 0.5)", "distance_to_the_next_valence_band_eV": 0.57}, "structure": {"cell": {"a": 10.975, "c": 6.941}, "sites": [["Tl", "8h", 0.1995, 0.4014, 0], ["In", "2a", 0, 0, 0], ["I", "2b", 0, 0, 0.5], ["I", "8h", 0.1, 0.7021, 0]], "relaxed_in": "r²SCAN+rVV10", "starting_structure": "a calculated one from the Alexandria database"}, "ground_state": {"method": "r²SCAN+rVV10", "program": "dft", "energy_above_hull_meV_per_atom": 29, "magnetic_order": "none"}, "run_times": {"this_property": ["r²SCAN+rVV10 single point with band energies (10 atoms, 32 k-points, bands at 28 k-points): 27 s on 4 vCPUs (Intel Xeon).", "r²SCAN+rVV10 single point with band energies, 5 runs (10 atoms, 32 k-points): from 20 s (bands at 138 k-points) to 39 s (bands at 320 k-points) on 16 vCPUs (Intel Xeon), summing to 2.3 min.", "BoltzTraP2, band interpolation and Boltzmann transport (10 atoms, 3 bands, 667 irreducible k-points): 21 s on 4 vCPUs (AMD EPYC).", "Together these used 40 vCPU-minutes."]}}